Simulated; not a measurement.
{"formula": "Cs2LiCr(CN)6", "space_group": "Fm-3m", "property": "orbital make-up of the electronic states", "method": {"name": "r²SCAN, with Löwdin's projections of the states", "program": "our DFT code", "known_error": "In our tests on 61 crystals, our DFT code and VASP agreed within 0.05 eV on a centre and 1 point on a share nine times in ten, but another choice of orbitals often changes a share by 10 to 60% of itself, and typically moves a centre by 0.1 eV, or by 0.3 for an early metal's d and 0.7 for a metal's p."}, "notes": ["Our DFT code projects the states on free atoms' orbitals, made orthogonal by Löwdin's method, and our own script averages over energy, so counts and shares are approximate.", "A shell's centre is the mean energy of the middle 80% of its filled states, over all its element's atoms, and its marks are the means around their 10% and 90% points. Its count includes its share of the bonds, so a formally empty shell has one too.", "What a shell has below the lowest energy that is counted, as in the 2s bands of N, O and F, is left out, so its count can be short.", "Energies are from the valence-band top, and states are counted down to −12 eV, or −17 for Cs 5p. A shell may have gaps between its marks, so its centre is a mean and needn't be a level. Weight in a distant band can pull a mark far out, and the centre too.", "The shares of the highest filled and the lowest empty state are means over any states that are degenerate with them. Those within 0.3 eV can differ, since a flatter band nearby can outweigh that state.", "The rest of the states lies in shells that aren't named, such as most elements' outer s, or in no orbital, as between the atoms. Most metals' empty p shells aren't projected on, so their neighbours' counts and shares take in part of that weight.", "The empty d shell of Cs isn't projected on, so the other atoms' shares take in part of that weight.", "These states are calculated without spin–orbit coupling, which would split Cs 5p.", "The remaining notes are on the crystal's structure and ground state.", "r²SCAN can choose the wrong magnetic order, or give one to a crystal that really has none."], "caution": "The crystal's structure or ground state is in some doubt; see the notes after the results.", "structure": {"cell": {"a": 10.765}, "sites": [["Cs", "8c", 0.25, 0.25, 0.25], ["Li", "4a", 0, 0, 0], ["Cr", "4b", 0.5, 0.5, 0.5], ["C", "24e", 0.3106, 0, 0], ["N", "24e", 0.2026, 0, 0]], "relaxed_in": "r²SCAN", "starting_structure": "a calculated one from the Materials Project"}, "values": {"filled_shells": {"Cs 5p": {"electrons_per_atom": 6.0, "centre_eV": -6.87, "lower_mark_eV": -6.9, "upper_mark_eV": -6.7}, "Cr 3d": {"electrons_per_atom": 4.6, "centre_eV": -1.63, "lower_mark_eV": -4.7, "upper_mark_eV": -0.1}, "C 2p": {"electrons_per_atom": 2.6, "centre_eV": -2.67, "lower_mark_eV": -5.3, "upper_mark_eV": -1.5}, "N 2p": {"electrons_per_atom": 3.6, "centre_eV": -2.39, "lower_mark_eV": -4.5, "upper_mark_eV": -1.3}}, "shares_within_0.3_eV_of_the_valence_band_top_percent": {"Cr 3d": 75, "N 2p": 22, "C 2p": 2, "the rest": 1}, "shares_within_0.3_eV_of_the_conduction_band_bottom_percent": {"Cr 3d": 64, "N 2p": 28, "C 2p": 6, "the rest": 2}, "shares_of_the_highest_filled_state_percent": {"Cr 3d": 73, "N 2p": 23, "C 2p": 3, "the rest": 1}, "shares_of_the_lowest_empty_state_percent": {"Cr 3d": 60, "N 2p": 29, "C 2p": 9, "the rest": 2}}, "ground_state": {"method": "r²SCAN", "program": "our DFT code", "energy_above_hull_meV_per_atom": 163, "magnetic_order": "antiferromagnetic"}, "notes_on_the_results": {"notes": ["The highest energy at which Cs 5p holds most of the states is −6.69 eV, with no empty range between that and the next filled states.", "The remaining notes are on the crystal's structure and ground state.", "Without a U, the gap in r²SCAN of a compound with moments on an open d shell can be several times too narrow."]}, "run_times": {"this_property": ["Our DFT code, r²SCAN single point with density of states (32 atoms, 48 k-points, 384-point k-mesh for the density of states, spin-polarised): 55 s on 16 vCPUs (AMD EPYC)."]}}